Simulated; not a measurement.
{"property": "how strain changes a hop's barrier", "host": "rhombohedral LaAlO3", "formula": "LaAlO3", "defect": "an interstitial F", "symbol": "F_i", "method": "Plane-wave PAW DFT, in a supercell of 160 sites with one k-point away from Γ, Gaussian smearing of 0.01 eV and no symmetry, at 0 K and without vibrations, dispersion or spin–orbit coupling. The starts are the lowest form and the highest saddle of the lowest path for long-range travel that a search with elastic bands had found in r²SCAN, without strain and with an older build. r²SCAN relaxed the atoms to 0.005 eV/Å without strain, and to 0.01 at each strain of the series. The saddle, to twice those forces, came from a minimum-mode search that tested its curvature and order once but not its ends, and was mostly followed by relaxations across that mode and our own Newton steps along it. HSE06 and PBEsol each moved the atoms again, without strain. Each method has its own lattice and elastic constants, and its cutoff's middle is 570 eV in r²SCAN, 510 eV in HSE06 and 510 eV in PBEsol. Each relaxed cell was searched for lower electronic states. A strained one starts from the unstrained structure and magnetic order, so another form may come lower under strain. Dipoles come from the stress less the perfect supercell's, averaged over the defect's own symmetry. Charged formation energies have Kumagai and Oba's correction, with r²SCAN's static permittivity and its slope in the strain. Their dipoles take the band edge's own slope, in place of the program's estimated offset. A barrier is a plain difference of energies.", "known_error": "This kind missed its check against measurements. The main methods missed five measured migration volumes, all small, by 93% of their mean size on average. Only one was in a host with a gap, germanium, where r²SCAN has the right sign but over twice the size. No saddle's anisotropy was checked. A migration volume can depend on the supercell's size, mostly in oxides and Ge. In r²SCAN a larger supercell changed 13 of 77 migration volumes by over 10% and 0.5 Å³, with a median of 19% among those. Ten of them were among the 32 in oxides, and two among the five in Ge.", "definitions": "Strain and stress are positive in tension. The conventional cell's a lies along x and its b in the plane of x and y, and tensors are listed as xx, yy, zz, yz, xz and xy. The elastic dipole is minus the formation energy's slope in the strain, with the atoms' chemical potentials fixed. The relaxation volume is that energy's slope in the pressure, where 1 Å³ is 6.24 meV/GPa. It's the crystal's change of volume at a fixed number of sites. An atom's listed neighbours are only its nearest, and may leave out bonds that are over about a tenth longer. A charged defect's values depend on where its electrons go, and have the Fermi level tied to the valence band's top unless they name the conduction band. Where a strain splits either edge, dipoles and slopes take its mean. The barrier is the saddle's energy over the lowest form's, which needn't lie beside it, and leaves out the defect's formation. The migration dipole is the saddle's less the mean over the lowest form's orientations, and a positive migration volume means that pressure raises the barrier. Under biaxial strain the crystal is a film on the named plane with a free face, and under uniaxial stress a bar along the named direction with free sides, both by linear elasticity. Slopes are for the printed orientation under each equivalent plane or direction. The series takes at each sign the one that lowers the energy most, as if the defect could turn, and does so for the form and the saddle separately, so it gives the easiest copy of this hop, which needn't be enough for long-range travel. The barrier's slopes hold only while a strain splits the lowest form's orientations by less than kT.", "notes": ["This host's stress is far from linear in a strain of 1%, so its elastic constants, and the volumes and slopes that rest on them, are rough.", "In its lowest form the added F has taken a site of O, and the atom between the sites is the O that it ousted.", "In the search its energy depended noticeably on the supercell's size.", "Another form lay within 0.15 eV of the lowest, and could fall below it under strain.", "Another path's top lay within 0.15 eV of this saddle, and could come lower under strain.", "This charge needn't be the stable one at a given Fermi level.", "Without strain, one such path runs only within one plane, or any equivalent one, and the search found none as low that spreads further.", "At a uniaxial strain of +1% in r²SCAN, the lowest form may have changed its form, as its energy is 16 meV higher than the stresses account for.", "The series has no value for the lowest form at a biaxial strain of -2%, since the whole supercell distorted, so the strained host may not be stable around it.", "In r²SCAN the search for lower electronic states lowered the saddle by 0.39 eV, and the values are for that lower state.", "At a uniaxial strain of -1% in r²SCAN, the saddle may have changed its form, as an atom moved 0.30 Å and its energy is 59 meV higher than the stresses account for.", "At a uniaxial strain of +1% in r²SCAN, the saddle may have changed its form, as its energy is 18 meV higher than the stresses account for.", "The series has no value for the saddle at a biaxial strain of -2% and a biaxial strain of -1%, since its run didn't finish."], "host_crystal": {"space_group": "R-3c", "a_b_c_Å": {"r²SCAN": [5.369, 5.369, 13.111], "HSE06": [5.359, 5.359, 13.07], "PBEsol": [5.354, 5.354, 13.05]}, "volume_per_atom_Å3": {"r²SCAN": 10.91, "HSE06": 10.83, "PBEsol": 10.8}, "bulk_modulus_GPa": {"r²SCAN": 200, "HSE06": 200, "PBEsol": 195}, "elastic_constants_in_r²SCAN_GPa": {"C11": 335, "C12": 164, "C13": 95, "C14": 47, "C24": -47, "C33": 427, "C44": 114, "C56": 47, "C66": 86}, "band_gap_eV": {"r²SCAN": 4.39, "HSE06": 5.46, "PBEsol": 3.94}, "gap_under_pressure_meV_per_GPa": {"r²SCAN": -5.9, "HSE06": -9.1, "PBEsol": -7.3}}, "lowest_form": {"charge": 1, "net_spin_μB": 0, "structure_in_r²SCAN": {"point_group_within_0.1_Å": "1", "in_words": "One F has 1 Al at 1.90 Å, 1 Al at 2.15 Å, 1 O at 2.19 Å, 1 La at 2.52 Å and 1 La at 2.70 Å, and lies 0.40 Å from a site of O, which in the perfect crystal has 6 neighbours at a mean 2.42 Å. One O lies between the sites, with 1 O at 1.43 Å, 1 Al at 1.82 Å and 2 La at 2.41 to 2.47 Å. The host's other largest moves are O by 0.53 Å.", "nearest_atoms_Å": ["F 1.08 -0.02 -0.15", "O -1.08 0.02 0.15", "O -2.48 0.20 -0.06", "Al -0.47 0.96 -1.28", "Al 2.25 -0.75 1.14", "La -0.51 0.87 2.33", "La -0.55 -2.39 -0.01", "La 2.22 -0.76 -2.28", "La 2.22 2.43 0.00"]}, "Bader_charges_and_volumes_in_r²SCAN": "F -0.89 e and 9.9 Å³; O -0.82 e and 8.7 Å³; the perfect host's Al +2.60 e and 3.0 Å³; the perfect host's La +2.14 e and 16.6 Å³; the perfect host's O -1.58 e and 11.6 Å³", "elastic_dipole_eV": {"r²SCAN": [25.7, 9.8, 16.1, -0.4, -2.4, 1.2], "HSE06": [26.7, 8.8, 16.7, -0.6, -2.5, 1.3], "PBEsol": [25.9, 7.3, 17.0, -1.0, -2.2, 1.0]}, "relaxation_volume_Å3": {"r²SCAN": 13.8, "HSE06": 13.9, "PBEsol": 13.8}, "relaxation_volume_with_the_Fermi_level_at_the_conduction_band_Å3": {"r²SCAN": 12.8, "HSE06": 12.5, "PBEsol": 12.6}}, "saddle": {"charge": 1, "net_spin_μB": 0, "structure_in_r²SCAN": {"point_group_within_0.1_Å": "1", "in_words": "One F lies between the sites, with 1 Al at 1.82 Å, 2 O at 2.11 Å and 2 La at 2.35 to 2.36 Å. One O has 1 Al at 1.82 Å, 1 F at 2.11 Å, 1 O at 2.16 Å and 2 La at 2.35 to 2.42 Å, and lies 0.84 Å from a site of O, which in the perfect crystal has 6 neighbours at a mean 2.42 Å. The host's other largest moves are O by 0.65 Å. The largest moments, in μB, are -0.51 on O, 0.51 on O, -0.30 on O and 0.30 on O.", "nearest_atoms_Å": ["O 1.02 -0.12 0.23", "F -1.02 0.12 -0.23", "Al 1.75 0.79 -1.17", "Al -1.00 -0.93 1.26", "O -3.07 -0.23 0.16", "O 3.15 -0.10 -0.13", "La -1.03 2.46 0.01", "La 1.72 0.77 2.30", "La -0.99 -0.89 -2.35", "La 1.71 -2.43 -0.01", "O -5.19 0.11 -0.01"]}, "Bader_charges_and_volumes_in_r²SCAN": "F -0.73 e and 8.4 Å³; O -1.08 e and 10.4 Å³", "elastic_dipole_eV": {"r²SCAN": [23.3, 13.1, 22.5, -0.1, 0.6, 0.6], "HSE06": [24.9, 11.7, 24.2, -0.4, 0.6, 0.7], "PBEsol": [22.3, 9.0, 22.8, -0.6, 0.8, 0.8]}, "relaxation_volume_Å3": {"r²SCAN": 15.7, "HSE06": 16.1, "PBEsol": 14.7}, "relaxation_volume_with_the_Fermi_level_at_the_conduction_band_Å3": {"r²SCAN": 14.7, "HSE06": 14.7, "PBEsol": 13.5}}, "hop": {"largest_moves_between_its_ends": "F by (2.1, 0.3, 0.1) Å, O by (1.8, -0.3, 0.1) Å and O by (1.8, -0.1, -0.2) Å", "barrier_eV": {"r²SCAN": 1.97, "HSE06": 2.37, "PBEsol": 2.03}, "migration_dipole_eV": {"r²SCAN": [5.6, -4.6, 6.4, -0.1, 0.6, 0.6], "HSE06": [7.1, -6.1, 7.6, -0.4, 0.6, 0.7], "PBEsol": [5.7, -7.6, 5.8, -0.6, 0.8, 0.8]}, "migration_volume_Å3": {"r²SCAN": 1.9, "HSE06": 2.2, "PBEsol": 1.0}, "slopes_of_the_barrier": {"meV_per_%_of_biaxial_strain": {"(0 0 1)": {"r²SCAN": 19, "HSE06": 24, "PBEsol": 46}}, "meV_per_%_of_strain_under_uniaxial_stress": {"[1 0 0]": {"r²SCAN": -75, "HSE06": -100, "PBEsol": -115}, "[1 1 0]": {"r²SCAN": 39, "HSE06": 51, "PBEsol": 61}, "[0 1 0]": {"r²SCAN": 49, "HSE06": 65, "PBEsol": 72}}}, "classical_rates_with_an_assumed_prefactor_of_1e13_per_s": {"at_400_°C": {"log10_of_hops_per_s": {"r²SCAN": -1.7, "HSE06": -4.8, "PBEsol": -2.2}, "factor_at_1_GPa_of_pressure": {"r²SCAN": 0.82, "HSE06": 0.79, "PBEsol": 0.9}, "range_of_the_methods_in_decades": 3.0}}}, "agreement_of_the_methods": "Each of the defect's volumes and slopes has 3 methods. Of the 9 that aren't close to zero, they agree on every sign, and their range is a median 31% of the largest size.", "series_in_r²SCAN": {"hydrostatic_pressure": {"volume_change_%": [-1.5, 0.0, 1.5], "pressure_GPa": [3.11, 0.0, -2.89], "lowest_form": {"mean_distance_from_F_to_its_1_nearest_Al_Å": [1.888, 1.895, 1.9]}, "saddle": {"mean_distance_from_F_to_its_1_nearest_Al_Å": [1.821, 1.824, 1.826]}, "barrier_eV": [2.002, 1.968, 1.931]}, "biaxial_strain_on_(0 0 1)": {"strain_%": [-2.0, -1.0, 0.0, 1.0, 2.0], "stress_GPa": [-9.87, -4.75, 0.0, 4.41, 8.51], "volume_change_per_unit_strain": 1.56, "lowest_form": {"mean_distance_from_F_to_its_1_nearest_Al_Å": [null, 1.914, 1.895, 1.89, 1.891]}, "saddle": {"mean_distance_from_F_to_its_1_nearest_Al_Å": [null, null, 1.824, 1.818, 1.814]}, "barrier_eV": [null, null, 1.968, 1.988, 1.998]}, "uniaxial_stress_along_[1 0 0]_unless_another_is_named": {"strain_%": [-1.0, 0.0, 1.0], "stress_GPa": [-2.92, 0.0, 3.09], "volume_change_per_unit_strain": 0.35, "lowest_form": {"direction": ["[0 1 0]", null, "[1 0 0]"], "mean_distance_from_F_to_its_1_nearest_Al_Å": [1.903, 1.895, 1.907]}, "saddle": {"direction": ["[0 1 0]", null, "[1 0 0]"], "mean_distance_from_F_to_its_1_nearest_Al_Å": [1.819, 1.824, 1.82]}, "barrier_eV": [2.061, 1.968, 2.022]}}, "run_times": ["r²SCAN relaxation and search for lower states of the perfect supercell, in the DFT code (160 atoms): 339 s on 8 vCPUs (AMD EPYC).", "r²SCAN relaxation and search for lower states, in the DFT code (161 atoms): 324 s on 8 vCPUs (AMD EPYC).", "r²SCAN relaxations and searches for lower states under strain of the perfect supercell, in the DFT code, 4 runs (160 atoms): 531 to 950 s each on 8 vCPUs (AMD EPYC).", "r²SCAN relaxations and searches for lower states under strain, in the DFT code (161 atoms): 4,180 s on 8 vCPUs (Intel Xeon).", "r²SCAN saddle search and search for lower states, in the DFT code (161 atoms): 1,555 s on 8 vCPUs (AMD EPYC).", "r²SCAN saddle searches and searches for lower states under strain, in the DFT code (161 atoms): 7,666 s on 8 vCPUs (AMD EPYC 9755).", "HSE06 relaxation and search for lower states of the perfect supercell, in the DFT code (160 atoms): 37 s on one H200.", "HSE06 relaxation and search for lower states, in the DFT code (161 atoms): 53 s on one H100.", "HSE06 saddle search and search for lower states, in the DFT code (161 atoms): 54 s on one H100.", "PBEsol relaxation and search for lower states of the perfect supercell, in the DFT code (160 atoms): 165 s on 8 vCPUs (AMD EPYC).", "PBEsol relaxation and search for lower states, in the DFT code (161 atoms): 176 s on 8 vCPUs (AMD EPYC 9755).", "PBEsol saddle search and search for lower states, in the DFT code (161 atoms): 442 s on 8 vCPUs (AMD EPYC 9755)."]}